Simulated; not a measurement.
{"formula": "NbON", "space_group": "P2_1/c", "property": "point defect", "of": {"defect": "O vacancy"}, "method": {"name": "HSE06 supercell at one k-point, with the atoms held where r²SCAN left them after a search in PBEsol, and corrected for its size", "program": "VASP 6.6.1, with our DFT code for the band gap and the permittivities, and pydefect 0.10.1 for the correction", "known_error": "Seven anion vacancies' levels were 0.5 eV from measured ones on average."}, "notes": ["Charges from +2 to 0 were calculated, in a supercell of 96 atoms whose images lie 10.4 Å apart. There, at one mean-value k-point, away from Γ, VASP relaxed five defect structures with PBEsol, and then, with r²SCAN, the best at each charge that the defect held. A relaxation stops, often at its first step in the second functional, once it is predicted to gain under 4 meV more in the first or 8 meV in the second, and that gain is counted. One that runs out of steps may have up to 50 meV left. The size correction (after Kumagai and Oba) uses a static permittivity of 22 to 40 by axis.", "In such a compound of Nb, HSE06's gap may be too wide as well as too narrow, and the levels' depths err with it.", "The remaining notes are on the crystal's structure and ground state.", "The gap in r²SCAN is typically 20 to 30% too narrow, by our tests."], "caution": "Some of these results are doubtful; see the notes after them.", "values": {"host_band_gap_eV": 2.76, "stable_charges": [2, 1, 0], "further_charges_may_be_stable": true, "transition_levels": [{"charges": "+2/+1", "above_valence_band_eV": 2.13, "below_conduction_band_eV": 0.63}, {"charges": "+1/0", "above_valence_band_eV": 2.41, "below_conduction_band_eV": 0.35}]}, "structure": {"cell": {"a": 4.982, "b": 5.04, "c": 5.197, "beta": 99.72}, "sites": [["Nb", "4e", 0.2074, 0.0483, 0.2804], ["O", "4e", 0.4394, 0.1782, 0.6503], ["N", "4e", 0.0547, 0.7451, 0.5253]], "relaxed_in": "r²SCAN", "starting_structure": "a measured one from the Crystallography Open Database"}, "ground_state": {"method": "r²SCAN", "program": "our DFT code", "energy_above_hull_meV_per_atom": 0, "magnetic_order": "none"}, "notes_on_the_results": {"notes": ["VASP then ran HSE06 on three of the defect's structures and on the perfect cell, with the atoms held. Those are the states that were stable in r²SCAN or might become so, and the hybrid hasn't tested any other charge. The valence-band top is the perfect cell's highest level, moved by r²SCAN's step from its k-point to the true top, and the gap of 2.8 eV is HSE06's by our DFT code.", "As the Fermi level rises through the gap, the defect's charge goes from +2 to +1, then 0. (+2/+1) lies 2.13 eV above the valence-band top and 0.63 eV below the conduction-band bottom. (+1/0) lies 2.41 eV above the valence-band top and 0.35 eV below the conduction-band bottom. No negative state was found to be stable in the gap.", "Counting from the valence-band top, the study from r²SCAN's energies, in the same gap, has (+2/+1) at 2.05 eV; (+1/0) at 2.33 eV.", "At a charge of +2, its 3 nearest Nb (at first 1.99 to 2.17 Å away) move about 0.15 Å outwards. At a charge of +1, with one unpaired electron and 71% of the atoms' spin on three Nb, its 3 nearest Nb (at first 1.99 to 2.17 Å away) move about 0.1 Å outwards. At a charge of 0, its 3 nearest Nb (at first 1.99 to 2.17 Å away) move about 0.05 Å outwards.", "No run was made at a negative charge, since the search stops where PBEsol shows no level of the defect's own for more electrons, so such a state isn't ruled out."]}, "run_times": {"this_property": ["Our DFT code, r²SCAN single point (12 atoms, 80 k-points): 10 s on 4 vCPUs (Intel Xeon Platinum 8488C).", "Our DFT code, HSE06 single point with band energies (12 atoms, 80 k-points, bands at 5 k-points): 65 s on 16 vCPUs (AMD EPYC).", "Our DFT code, r²SCAN single point with band energies (12 atoms, 160 k-points, bands at 4 k-points): 11 s on 4 vCPUs (AMD EPYC).", "Our DFT code, r²SCAN DFPT Γ-point phonons, permittivity and Born charges with their ground state (12 atoms, 120 k-points, further k-points of its own for the field's response): 26 s on 16 vCPUs (AMD EPYC).", "pydefect, finite-size charge corrections, 9 runs: 2 to 3 s each on 4 vCPUs, summing to 21 s.", "Its runs, timed or not, include those on the perfect crystal, and the semilocal search for the defect's structures."]}}